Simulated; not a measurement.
{"property": "capture of carriers at a defect's level", "host": "4H-SiC", "formula": "SiC", "space_group": "P6_3mc", "defect": "F on a site of C next to N on a site of C", "symbol": "F_C–N_C", "level": "(+2/+1)", "lies_on": "the hexagonal site of C and the quasi-cubic site of C", "series": ["Capture at the levels of F_C–N_C in 4H-SiC", "Capture at the (+2/+1) level of F_C in 4H-SiC, alone and with a neighbouring defect", "Capture at the (+2/+1) level of N_C in 4H-SiC, alone and with a neighbouring defect"], "method": "Every value is calculated by DFT, and not measured, in our plane-wave PAW DFT code. Each is under its method's name: the screened hybrid HSE06; DD-r²SCAN, which is r²SCAN with a share of 1/ε∞ = 0.151 of unscreened exact exchange; the middle-range hybrid HISS; or plain r²SCAN, whose gap is too narrow. The cell has 160 sites, on r²SCAN's lattice, with a shifted 2×2×2 k-mesh and smooth cutoffs centred on 510 eV (HSE06 and HISS) and 570 eV (DD-r²SCAN and r²SCAN). Each charge's start came from a search of many sites, shapes and spins in r²SCAN and HSE06, on an earlier build. HSE06 relaxed those starts. To find two states that a downhill path joins, one charge's structure is then given the other charge and relaxed. Each method relaxed both states at those spins, and followed each along the line through the minima, with closed shells kept unpolarised. Lower electronic states were searched for at both minima's structures, and not at the other points. The points take a looser SCF tolerance than the default, which moved a test's energy by under 0.2 meV. Where the carrier leaves its orbital on the defect, the difference of the two curves is extended as a straight line. Levels have Kumagai and Oba's correction (Phys. Rev. B 89, 195205), and count from that method's own band edges. The ions beyond the cell are added, as a second vibration that a point charge displaces, to the relaxation energies, Huang–Rhys factors, light, barriers and cross-sections. Cross-sections follow Alkauskas, Yan and Van de Walle (Phys. Rev. B 90, 075202), on each method's anharmonic curves. All take HSE06's electron–phonon coupling with the bands within 26 meV of the edge, uncorrected for the cell's charge, and a point charge's Sommerfeld factor at HSE06's harmonic mean mass. That analysis is by our own code. There is no spin–orbit coupling, dispersion term, vibrational entropy or narrowing of the gap by vibrations.", "lab_check": {"result": "This kind missed most of the marks that were set before it was compared with measurements. Only its levels passed. The figures are HSE06's, mostly for Si, Ge and GaN, and no gate oxide or silicon nitride was checked.", "levels": "Passed in HSE06 and DD-r²SCAN, and missed in the other two. 55 of 57 were found, and missed by 0.13 eV on average (10% of the gap), and by up to 0.67. DD-r²SCAN's missed by 0.13, HISS's by 0.18 and r²SCAN's by 0.28. Differences within a host missed by 0.14 eV, which is 90% of their mean size, though those over 0.2 eV had the right sign in 93% of pairs. The only three in oxides (Ga₂O₃ and ZnO) were all about 0.4 eV too shallow (34 to 71% of their depth). HSE06's gaps of GaN and AlN are 8% too narrow, and the other hybrids' 5 to 16% too wide. Oxides' gaps may be further off.", "relaxation_energies": "Missed. 20 were too large by 0.17 eV on average (53% of the measured mean), as an offset and not a factor, and the other hybrids' were larger still. In GaN about 0.07 eV of that comes from how the measured ones are defined. Changes within a host were good to 28%, and those over 0.1 eV had the right sign in 96% of pairs. Ten phonon energies were 37% too low, largely as they leave out the ions beyond the cell.", "light": "Missed. All 16 energies were too low, by 0.45 eV on average (17%; DD-r²SCAN's missed by 12% and HISS's by 11%) and by up to 1.3 in ZnO, though changes over 0.2 eV within a host all had the right sign. Ten widths in GaN were within 11% on average, but their order was unreliable.", "cross_sections": "Missed badly. 30 of 44 got a value. The 16 that release under three times their relaxation energy were off by a median factor of 10, and by up to 10⁵. The other 14 were off by a median factor of about 6,000, and by up to 10¹⁰ or more, nearly all too low, as were all 7 at attractive centres.", "barriers": "Missed. The cross-sections' own had a value for only 11, which missed by 0.02 eV on average, or as much as their size. Of the 16 classical barriers on the curves, 8 were under 0.1 eV, and the rest were 0.12 to 2.3 eV. So a high barrier or a small cross-section here doesn't show that the real capture is slow."}, "known_error": "A random sample, of 69 levels of 25 defects, was repeated in HSE06 in a cell about twice as large, at one k-point. In gaps over 2 eV the levels moved by 0.3% of the gap on average, the relaxation energies by 1.5% of their mean and the barriers by 5% of theirs. In narrower gaps those were 1.3%, 7% and 27%, the last mostly in a few cases. Cross-sections typically moved under twofold, but at worst by over 10⁵ (in Ge). By the later, fuller set of those repeats, about one in nine distances between the minima, and one in seven Huang–Rhys factors, moved by 10% or more. Searching 26 crossings in all coordinates changed their barriers by about 20% of their mean, and lowered 5 by over 0.1 eV. In a small cell, VASP's HSE06 repeated 172 sums of the two relaxation energies to 0.3% of their mean in the wider gaps, and to 0.5% in the narrower. In one more it ended in another electronic state, and was 55% higher. A barrier that rests on an extended curve is rough. Searching 61 defects again, with three times the random moves, found a lower state at 7 of their 183 stable charges (4%).", "definitions": "Q is the mass-weighted distance along the straight line from the higher charge's minimum (x = 0) to the lower's (x = 1). A charge's relaxation energy is its energy at the other's structure above its own minimum. Its phonon energy is from the cell's curvature along Q about that minimum, and its Huang–Rhys factor counts the phonons in its relaxation. A barrier on the curves is the least classical energy at which the two states meet, with the carrier at its band's edge. Tunnelling or a crossing off the line can make a real activation energy far lower, and a repulsive centre's field adds to it. Marcus's is (released − λ)²/4λ, for the mean relaxation energy λ, where the two are within twofold. A capture is inverted if it releases more than the final charge's relaxation energy. Light's energies are vertical ones, between the level and that band's edge. They're given where they lie in the gap and both charges keep the carrier on the defect, and don't show that it glows. A width is at half height, for a Gaussian. It takes one vibration along the line for all those in the cell, and so is narrower than they would give wherever soft and stiff ones both take part. A cross-section is for direct capture by many phonons alone, into one final structure, and is the coefficient over √(3kT/m), with the density-of-states mass. It leaves out capture through excited or hydrogen-like states, other vibrations, Auger capture and light, so a real one can be far larger. The carrier is taken to be in its band, though many oxides trap holes by themselves. A host's atom between the sites, with an empty site beside it, has sometimes just swung aside by about 1 Å, with its bonds whole. A small v is a vacancy.", "notes_with_values_in_HSE06_unless_they_name_another_method": ["Some of these results are doubtful; see the notes after them."], "band_gap_eV": {"HSE06": 3.14, "DD-r²SCAN": 3.5, "HISS": 3.68, "r²SCAN": 2.61}, "level_above_valence_band_eV": {"HSE06": 2.51, "DD-r²SCAN": 2.62, "HISS": 2.9, "r²SCAN": 2.05}, "distance_between_the_minima_u½Å": {"HSE06": 2.01, "DD-r²SCAN": 2.14, "HISS": 2.14, "r²SCAN": 2.02}, "longest_move_of_an_atom_Å": {"HSE06": 0.28, "DD-r²SCAN": 0.31, "HISS": 0.31, "r²SCAN": 0.29}, "part_of_each_relaxation_energy_from_ions_beyond_the_cell_eV": 0.09, "states": [{"charge": 2, "net_spin_μB": 0, "structure_in_HSE06": "One F lies 0.85 Å from a 4-fold site of C, with 2 Si at 1.79 to 1.80 Å. One N lies on a 4-fold site of C, with 4 Si at 1.88 to 1.89 Å. Those two atoms are 3.85 Å apart.", "relaxation_energy_eV": {"HSE06": 0.72, "DD-r²SCAN": 0.86, "HISS": 0.88, "r²SCAN": 0.76}, "phonon_energy_meV": {"HSE06": 51, "DD-r²SCAN": 53, "HISS": 54, "r²SCAN": 51}, "Huang_Rhys_factor": {"HSE06": 13.0, "DD-r²SCAN": 15.0, "HISS": 15.0, "r²SCAN": 14.0}}, {"charge": 1, "net_spin_μB": 1, "structure_in_HSE06": "One F lies 0.79 Å from a 4-fold site of C, with 1 Si at 1.64 Å. One N lies on a 4-fold site of C, with 4 Si at 1.88 to 1.90 Å. Those two atoms are 3.87 Å apart.", "relaxation_is_a_rough_one_from_an_extended_curve_in": "HSE06", "relaxation_energy_eV": {"HSE06": 0.44, "DD-r²SCAN": 0.47, "HISS": 0.5, "r²SCAN": 0.35}, "phonon_energy_meV": {"HSE06": 35, "DD-r²SCAN": 38, "HISS": 38, "r²SCAN": 35}, "Huang_Rhys_factor": {"HSE06": 11.0, "DD-r²SCAN": 11.0, "HISS": 11.0, "r²SCAN": 8.1}}], "electron_capture": {"reaction": "F_C–N_C(+2) + e⁻ → F_C–N_C(+1)", "centre": "attractive", "energy_released_eV": {"HSE06": 0.63, "DD-r²SCAN": 0.88, "HISS": 0.78, "r²SCAN": 0.55}, "barrier_rests_on_an_extended_curve_in": "HSE06, DD-r²SCAN, HISS and r²SCAN", "barrier_on_the_curves_eV": {"HSE06": 0.04, "DD-r²SCAN": 0.09, "HISS": 0.04, "r²SCAN": 0.02}, "Marcus's_barrier_eV": {"HSE06": 0.0, "DD-r²SCAN": 0.02, "HISS": 0.0}, "emitted_light_eV": {"DD-r²SCAN": 0.41, "HISS": 0.28, "r²SCAN": 0.21}, "absorbed_light_that_frees_the_carrier_eV": {"HSE06": 1.35, "DD-r²SCAN": 1.74, "HISS": 1.67, "r²SCAN": 1.31}, "doubts_on_the_cross_section": "A value over 1.2e-13 cm² passes what s-wave scattering allows at 300 K, so it only shows that the capture is very fast.", "direct_multiphonon_cross_section_at_300_K_cm²": {"HSE06": 5.3e-13, "DD-r²SCAN": 2.4e-13, "HISS": 6e-13, "r²SCAN": 8.2e-13}, "its_range_among_the_hybrids_in_decades": 0.4, "in_HSE06": {"coupling_eV_per_u½Å": 0.089, "coupling_taken_at": "F_C–N_C(+1)", "Sommerfeld_factor_at_300_K": 19.0, "coefficient_at_300_K_cm³_per_s": 1e-05, "cross_section_cm²": {"150 K": 1e-12, "450 K": 3.7e-13}, "its_activation_energy_near_300_K_eV": -0.02}}, "hole_capture": {"reaction": "F_C–N_C(+1) + h⁺ → F_C–N_C(+2)", "centre": "repulsive", "energy_released_eV": {"HSE06": 2.51, "DD-r²SCAN": 2.62, "HISS": 2.9, "r²SCAN": 2.05}, "barrier_on_the_curves_eV": {"HISS": "over 2.5"}, "Marcus's_barrier_eV": {"HSE06": 1.61, "DD-r²SCAN": 1.44, "HISS": 1.76}, "emitted_light_eV": {"HSE06": 1.79, "DD-r²SCAN": 1.76, "HISS": 2.02, "r²SCAN": 1.3}, "its_width_at_0_K_eV": {"HSE06": 0.4, "DD-r²SCAN": 0.43, "HISS": 0.44, "r²SCAN": 0.41}, "absorbed_light_that_frees_the_carrier_eV": {"DD-r²SCAN": 3.1, "HISS": 3.4, "r²SCAN": 2.4}, "doubts_on_the_cross_section": "In HSE06 the capture releases over three times its relaxation energy, where one vibration gives far too little, and other routes usually take over.", "direct_multiphonon_cross_section_at_300_K_cm²": {"HSE06": "under 1e-24", "DD-r²SCAN": "under 1e-24", "HISS": "under 1e-24", "r²SCAN": "under 1e-24"}, "in_HSE06": {"coupling_eV_per_u½Å": 0.012, "coupling_taken_at": "F_C–N_C(+1)", "Sommerfeld_factor_at_300_K": 0.0028}}, "agreement_between_methods": {"the_level_lies": {"in the gap's upper half": "HSE06, DD-r²SCAN, HISS and r²SCAN"}, "the_lower_barrier_on_the_curves_is": {"the electron's": "HSE06, DD-r²SCAN, HISS and r²SCAN"}, "the_electron's_capture_is": {"inverted": "HSE06, DD-r²SCAN, HISS and r²SCAN"}, "the_hole's_capture_is": {"inverted": "HSE06, DD-r²SCAN, HISS and r²SCAN"}, "range_of_λ_among_the_hybrids_as_percent_of_its_mean": 17}, "atoms_in_HSE06": {"orbital_that_takes_the_carrier": "By Löwdin's projections at x = 0.5 and one k-point, which can make like atoms differ, it has 36% on Si1 (mostly p), and 17% on the half of the atoms that is furthest from the defect.", "bonds_and_near_distances_that_change_most_Å_from_+2_to_+1": ["Si1–F1 1.793 → 2.307", "Si2–F1 1.799 → 1.644", "Si8–C4 1.864 → 1.890", "Si9–C5 1.868 → 1.893", "C3–Si10 1.944 → 1.919", "Si7–C1 1.892 → 1.868"], "columns": "atom | place at x = 0, in Å from the defect's middle | move to x = 1, in Å | moments at x = 0 and 1, in μB | Bader charges likewise", "nearest_atoms": ["F1 | -0.30 1.08 -1.56 | 0.18 -0.10 -0.12 | 0.00 0.02 | -1.00 -0.96", "N1 | 0.30 -1.08 1.56 | -0.01 0.00 0.01 | 0.00 0.00 | -2.39 -2.39", "Si1 | -1.50 1.74 -0.41 | -0.20 0.12 0.15 | 0.00 0.30 | 2.91 2.45", "Si2 | 0.19 0.77 -3.27 | 0.01 -0.01 -0.01 | 0.00 0.01 | 2.94 2.99", "Si4 | 1.85 -1.97 2.15 | -0.01 0.00 0.00 | 0.00 0.00 | 2.91 2.91", "Si5 | -1.28 -1.96 2.13 | 0.00 0.00 0.00 | 0.00 0.00 | 2.90 2.90", "Si6 | 0.29 0.72 2.13 | -0.01 0.00 0.02 | 0.00 0.02 | 2.90 2.89", "C1 | -1.31 3.44 -1.05 | 0.03 0.01 -0.03 | 0.00 0.04 | -2.87 -2.92", "C2 | -1.25 1.58 1.44 | -0.02 0.01 0.08 | 0.00 0.02 | -2.83 -2.87", "C3 | 1.77 -0.14 -3.52 | 0.01 -0.01 -0.04 | 0.00 0.00 | -2.85 -2.87", "Si7 | 0.27 4.25 -0.40 | 0.01 -0.01 -0.01 | 0.00 0.02 | 2.85 2.85", "Si8 | -2.85 4.31 -0.41 | 0.01 -0.04 0.00 | 0.00 0.07 | 2.86 2.84", "Si9 | -4.41 1.62 -0.41 | 0.04 0.01 0.00 | 0.00 0.07 | 2.86 2.83", "Si10 | 1.80 -0.17 -5.46 | 0.01 -0.01 -0.01 | 0.00 0.00 | 2.84 2.85", "C4 | -2.81 6.07 -1.04 | 0.00 -0.01 0.00 | 0.00 0.02 | -2.86 -2.86", "C5 | -5.92 0.72 -1.04 | 0.01 0.00 0.00 | 0.00 0.02 | -2.86 -2.86"]}, "curves_in_HSE06": {"columns": "x | Q in u½Å | the cell's energy in eV above its own minimum, of F_C–N_C(+2) | of F_C–N_C(+1). Brackets mark a point that the curve leaves out, as one charge's electrons are changing their state there or before it, and a dash one that wasn't obtained.", "points": ["-0.87 | -1.74 | 2.690 | –", "-0.71 | -1.43 | 1.473 | –", "-0.53 | -1.06 | 0.635 | –", "-0.41 | -0.82 | 0.324 | (0.603)", "0.00 | 0.00 | 0.000 | (0.307)", "0.25 | 0.50 | 0.059 | 0.208", "0.50 | 1.00 | 0.195 | 0.111", "0.75 | 1.51 | 0.383 | 0.033", "1.00 | 2.01 | 0.628 | 0.000", "1.54 | 3.09 | 1.420 | 0.209", "1.89 | 3.79 | 2.187 | 0.629", "2.27 | 4.57 | 3.312 | 1.419", "2.67 | 5.36 | 4.781 | 2.609"]}, "host_crystal": {"primitive_cell_Å": ["3.0779 0.0000 0.0000", "-1.5390 2.6655 0.0000", "0.0000 0.0000 10.0772"], "supercell_matrix": [[0, 4, 0], [2, -1, -1], [-5, -2, 0]], "nearest_image_Å": 12.3, "means_over_directions_in_r²SCAN": {"optical_permittivity": 6.64, "static_permittivity": 10.0, "mean_longitudinal_optical_phonon_meV": 121}, "masses_of_one_band_and_valley_in_HSE06": {"electron": {"density_of_states": 0.35, "harmonic_mean": 0.34}, "hole": {"density_of_states": 1.6, "harmonic_mean": 0.68}}}, "notes_on_the_results": {"notes_with_values_in_HSE06_unless_they_name_another_method": ["This F_C–N_C(+1) lies 0.03 eV above the lowest that was found at that charge. The level between the two charges' lowest states is at 2.48 eV from the valence band's edge.", "F_C–N_C(+1) is never the lowest charge (a negative U), by at least 0.26 eV: +2 and 0 are equal at 2.22 eV from the valence band's edge.", "In the search for starts this pair at +2 lay above its separated parts at every Fermi level, so there it isn't bound, and would last only while they can't move.", "When the lowest F_C–N_C(+1) was given a hole, it relaxed to a state 0.15 eV above the lowest F_C–N_C(+2).", "In DD-r²SCAN, HISS and r²SCAN the carrier changes its orbital on the defect between the minima. The curves keep to one orbital, so barriers beyond that change are less sure."]}, "run_times": ["HSE06 relaxation and search for lower electronic states in our DFT code, 4 runs (160 atoms): 24 to 45 s each on one H100.", "HSE06 in our DFT code: both charges' relaxations, the points of both curves, and the searches for lower electronic states (160 atoms): 203 s on one H100.", "HSE06 relaxation of the perfect supercell, and band edges in the primitive cell, in our DFT code (160 atoms): 17 s on one H200.", "HSE06 electron–phonon couplings with the band edges in our DFT code (160 atoms): 148 s on one H100.", "DD-r²SCAN in our DFT code: both charges' relaxations, the points of both curves, and the searches for lower electronic states (160 atoms): 339 s on one H100.", "DD-r²SCAN relaxation of the perfect supercell, and band edges in the primitive cell, in our DFT code (160 atoms): 17 s on one H200.", "HISS in our DFT code: both charges' relaxations, the points of both curves, and the searches for lower electronic states (160 atoms): 341 s on one H100.", "HISS relaxation of the perfect supercell, and band edges in the primitive cell, in our DFT code (160 atoms): 24 s on one H200.", "r²SCAN in our DFT code: both charges' relaxations, the points of both curves, and the searches for lower electronic states (160 atoms): 1,594 s on 32 vCPUs (Intel Xeon 6975P-C).", "r²SCAN relaxation of the perfect supercell, and band edges in the primitive cell, in our DFT code (160 atoms): 28 s on 32 vCPUs (AMD EPYC)."]}